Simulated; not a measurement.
{"fragment": "Co(Me-amd)2", "formula": "CoC8H18N4", "covered_by": "Si*, 22 in the cell, or 14.1 a nm²", "abbreviations": {"Me-amd": "N,N'-dimethylacetamidinate, C4H9N2"}, "face": "CoSi(100)", "about": "Part of a network of reactions for the thermal atomic layer deposition of CoSi on itself. The slab was cut from the crystal at rev-vdW-DF2's lattice (a = 4.419 Å), and is 7.5 Å thick, with its lowest 50% of atoms held and Co and Si outermost. In rev-vdW-DF2 it had the lowest surface energy, by only 1 to 3%, of 29 endings of 6 low-index faces that aren't polar, each in its smallest cell, at chemical potentials midway between those of the film's equilibria with its two neighbouring solids. In rev-vdW-DF2's tests of this slab with Cl, CO and an adatom, a finer k-mesh than the energies' moved an energy of adsorption by up to 0.008 eV (0.5%), a wider cell (where the site was the same) by 0.005 eV (0.3%), and more held layers by 0.01 eV (0.7%), where the percentages are of those energies' mean size. The clean slab has no moment in rev-vdW-DF2, but r²SCAN+rVV10 has a magnetic state that is 20 meV an atom lower, which isn't used.", "method": "Plane-wave PAW DFT in our DFT code. rev-vdW-DF2 made the structures and vibrations, from starts that learned potentials proposed, and r²SCAN+rVV10, optB88-vdW and RPBE are single points on those structures. optB88-vdW is close kin to rev-vdW-DF2, so their agreement shows little. RPBE has no dispersion, so it binds large fragments too weakly, to the slab and to each other. A star marks what is adsorbed. Energies are electronic, with no zero-point energy unless they say so. PET-MAD ran with D3 dispersion. The slab is Co64Si64, with its lowest 64 atoms held, in a cell of 1.56 nm² by 27.5 Å, with a dipole correction. Its k-mesh is 2×2 shifted for structures and 2×2 shifted for energies, which are extrapolated from a Gaussian smearing of 0.2 eV. Each energy had a search for lower electronic states. rev-vdW-DF2's also tested for a magnet, and the other methods have spin only where it found one. In a bond or a structure the slab's atoms are marked (s) and the layer's (l), and z is from the slab's highest atom under the layer alone. Atoms count as bonded within 1.22 times the sum of their covalent radii plus 0.1 Å, and hollows of different stacking aren't told apart. Wavenumbers are with the slab held still, so by the reduced mass the stretch of a bond to one of its atoms is too low, by up to about half where that atom is much the lighter. The layer is held still too, so the stretch of a heavy atom's bond to one of its light atoms can be several times too low. The layer serves as the surface. Its atoms stay near their places in the lowest arrangement found in which all touch the slab, and none of the slab's moves by over about 1.8 Å. Each energy is taken against that layer alone. Whatever the equation names is added to the whole layer. Whether such a layer would form, or last at a process's temperature, isn't tested here.", "the_layer_alone_in_rev-vdW-DF2": {"copies_by_their_bonds": {"Si to 1 Co and 1 Si": 10, "Si to 2 Co and 2 Si": 4, "Si to 2 Co and 3 Si": 2, "Si to 1 Co": 2, "Si to 2 Co and 1 Si": 2, "Si to 1 Si": 2}, "contacts_of_bonding_length_between_copies": {"Si–Si": 30}}, "known_errors": ["Against 9 binding energies of H, O and small molecules on Ru, Rh and Ir, derived from measurements, the mean absolute error was 0.33 eV (29% of the mean size) in rev-vdW-DF2, 0.49 (43%) in r²SCAN+rVV10, 0.33 (29%) in optB88-vdW and 0.29 (25%) in RPBE. In rev-vdW-DF2, all of them were too strong. RPBE's error is mostly that of NH₃ and two alkanes, which it binds too weakly or not at all. In rev-vdW-DF2, 7 differences between them of over 0.2 eV (0.61 on average) were 25% off, and 100% had the right sign. So rev-vdW-DF2 missed our pass mark (0.2 eV and 25%, with differences under 50% off and 85% right in sign). Trends between faces are barely tested. No measured case had a halogen, a precursor or a large ligand, or was on Mo or a compound.", "In all 26 whole reactions that were checked against tabulated enthalpies (of metal halides, carbonyls and RuO₄), all four methods put the way from the gaseous precursor to the film too far uphill, by a mean 1.6 to 1.9 eV a molecule (47% to 57% of the mean size). Their spread doesn't show this error, and how it's shared among the steps is unknown.", "That check is of clean faces. Among spectators only two values were checked, water's binding among O on Ru and CO's barrier to burning among O on Rh (with 0.44 of a layer, against the measured 0.5), and the mean absolute error was 0.18 eV (20% of the mean size) in rev-vdW-DF2, 0.33 (37%) in r²SCAN+rVV10, 0.18 (21%) in optB88-vdW and 0.27 (30%) in RPBE. These are too few for a pass.", "A lower arrangement may exist. A fragment that is no step's reactant has seldom had such a start.", "Of 161 random states and tops on covered faces, a search twice as long from another seed found one lower by over 0.1 eV for 29 (18%), by 1.12 eV at most, and only a higher one for 25. It found one for 1 of the 2 that had none.", "In 14 random cases with no spin in the narrower cells, VASP's r²SCAN+rVV10 gave the saddles' heights over their two ends within 0.008 eV of this program's on average (1.0% of their mean size), and 0.04 eV at worst."], "search": "The learned potential PET-MAD relaxed 112 starts, and then 96 changes to the lowest. The starts brought the free molecule down onto the layer, and as that could bond its centre to the surface, 72 more were docked. Another learned potential relaxed the lowest again, with more starts. DFT relaxed 3 of the proposed structures.", "reaction": "Co(Me-amd)2(g) → Co(Me-amd)2*", "its_energy_eV": {"covered": {"rev-vdW-DF2": -4.01, "r²SCAN+rVV10": -3.83, "optB88-vdW": -4.19, "RPBE": -2.18, "range": "2.01 eV, 57% of their mean size (0.36 eV without RPBE)", "signs": "agree"}, "clean": {"rev-vdW-DF2": -4.86, "r²SCAN+rVV10": -4.98, "optB88-vdW": -4.9, "RPBE": -2.43}}, "rise_from_the_clean_face_eV": {"rev-vdW-DF2": 0.85, "r²SCAN+rVV10": 1.15, "optB88-vdW": 0.71, "RPBE": 0.25, "range": "0.90 eV, 122% of their mean size (0.44 eV without RPBE)", "signs": "agree"}, "in_rev-vdW-DF2": {"bonded": "Co to 3 Si; N to 1 Si (×2)", "bonded_on_the_clean_face": "Co to 3 Co and 2 Si; N to 1 Co (×2); N to 1 Si", "bonds_to_the_slab_Å": {"Co1–Si(l)": [2.14, 2.17, 2.21], "N6–Si(l)": [1.85], "N21–Si(l)": [1.85]}, "own_bonds_Å": {"C2–N6": 1.46, "N6–C7": 1.37, "C7–C8": 1.5, "Co1–N12": 2.02, "C7–N12": 1.31, "N12–C13": 1.46, "C17–N21": 1.46, "N21–C22": 1.36, "C22–C23": 1.5, "Co1–N27": 1.97, "C22–N27": 1.32, "N27–C28": 1.46}, "bader_charge_e": -1.59, "bader_charges_e": {"Co1": -0.24, "C2": 0.34, "N6": -1.38, "C7": 1.0, "C8": 0.01, "N12": -1.12, "C13": 0.33, "C17": 0.34, "N21": -1.39, "C22": 1.01, "C23": 0.02, "N27": -1.12, "C28": 0.34}, "work_function_eV": {"the_layer_alone": 4.49, "with_it": 3.04}, "structure_Å": "Co1 0.00 0.00 3.70; C2 1.09 3.85 4.89; H3 0.18 4.31 4.49; H4 0.99 3.81 5.99; H5 1.94 4.50 4.63; N6 1.21 2.50 4.34; C7 2.01 1.56 4.94; C8 3.20 1.98 5.76; H9 4.10 1.94 5.12; H10 3.11 3.01 6.13; H11 3.36 1.31 6.61; N12 1.75 0.30 4.67; C13 2.74 -0.72 4.98; H14 3.76 -0.41 4.69; H15 2.50 -1.63 4.42; H16 2.75 -0.98 6.06; C17 -4.18 0.76 5.03; H18 -4.15 1.30 6.00; H19 -4.95 -0.03 5.08; H20 -4.50 1.48 4.27; N21 -2.86 0.25 4.67; C22 -2.18 -0.56 5.52; C23 -2.88 -1.08 6.74; H24 -2.18 -1.54 7.45; H25 -3.42 -0.28 7.26; H26 -3.63 -1.84 6.45; N27 -0.93 -0.86 5.21; C28 -0.24 -1.92 5.94; H29 0.26 -1.53 6.85; H30 -0.90 -2.74 6.23; H31 0.54 -2.34 5.29; Si(l) 0.62 1.83 2.72; Si(l) 0.57 -0.77 1.79; Si(l) -2.06 0.38 3.01"}, "notes": ["Each method takes the free molecule at its own lowest spin, with 1 unpaired electron in rev-vdW-DF2, but 3 in r²SCAN+rVV10. On the surface they all began from rev-vdW-DF2's spin, so one that favours another may bind it too weakly, by up to several tenths of an eV."], "doubts": ["Some of these results are doubtful; see the notes after them."], "notes_on_the_results": {"doubts": ["Co(Me-amd)2* moves an atom of the slab or the layer by 1.1 Å, so it doesn't simply lie on the face as that was cut.", "Co(Me-amd)2* on the clean face has a moment, but r²SCAN+rVV10 would make the whole slab a magnet. So that method ran without spin, and its energy includes rev-vdW-DF2's change with spin, of -0.06 eV."]}, "run_times": ["a search for a fragment's layers with the learned potential PET-MAD (160 atoms): 7,965 s on 16 vCPUs (AMD EPYC).", "anneals by molecular dynamics, and relaxations with a learned potential, and not DFT (150 atoms): 121 s on one shared H100.", "relaxations with a learned potential, and not DFT, 2 runs (150 to 181 atoms): 2 to 61 s each on one shared H100.", "rev-vdW-DF2 relaxation of a slab in our DFT code, 8 runs (150 to 181 atoms): 144 to 2,281 s each on 16 vCPUs (AMD EPYC, Intel Xeon).", "rev-vdW-DF2 single point on a slab in our DFT code, with a search for lower electronic states, 4 runs (150 to 181 atoms): 63 to 1,226 s each on 16 vCPUs (AMD EPYC, Intel Xeon).", "a search for a fragment's poses with the learned potential PET-MAD (181 atoms): 5,257 s on 16 vCPUs (Intel Xeon).", "r²SCAN+rVV10 single point on a slab in our DFT code, with a search for lower electronic states, 2 runs (150 to 181 atoms): 338 to 675 s each on 16 vCPUs (AMD EPYC, Intel Xeon).", "optB88-vdW single point on a slab in our DFT code, with a search for lower electronic states, 2 runs (150 to 181 atoms): 79 to 97 s each on 16 vCPUs (AMD EPYC).", "RPBE single point on a slab in our DFT code, with a search for lower electronic states, 2 runs (150 to 181 atoms): 50 to 70 s each on 16 vCPUs (AMD EPYC).", "rev-vdW-DF2 force constants of an adsorbate by finite differences in our DFT code, 6 runs (181 atoms): 1,007 to 2,690 s each on 16 vCPUs (AMD EPYC, Intel Xeon)."]}